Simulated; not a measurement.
{"formula": "AgZn3GaS5", "space_group": "P1", "property": "surface energy and band edges", "of": {"face": "(0 1 1)", "terminations": ["AgS, with ZnS at 0.46 Å beneath it as cut", "ZnS, with S at 0.25 Å beneath it as cut"]}, "method": {"name": "r²SCAN on a slab", "program": "dft"}, "notes": ["The cut breaks 7.7 Zn–S (2.29 to 2.34 Å) and 1.5 Ag–S (2.56 Å) bonds per nm², for the two new faces together.", "The slab's two sides differ, so its energy and stress are their means, and any pair of numbers is in the order of the terminations.", "The slab is bare and stoichiometric. A learned potential (PET-OMat) chose its cut.", "The remaining notes are on the crystal's structure and ground state.", "r²SCAN puts Cu's and Ag's filled d levels too high, so such a compound's gap is typically 0.6 to 1.1 eV too narrow, and can close."], "caution": "Some of these results are doubtful; see the notes after them.", "structure": {"cell": {"a": 6.339, "b": 6.667, "c": 10.193, "alpha": 70.97, "beta": 90, "gamma": 89.96}, "sites": [["Ag", "1a", 0, 0, 0], ["Ag", "1a", 0.4981, 0.1329, 0.4015], ["Zn", "1a", 0.0056, 0.7866, 0.407], ["Zn", "1a", 0.0064, 0.4077, 0.1982], ["Zn", "1a", 0.497, 0.3434, 0.9973], ["Zn", "1a", 0.5087, 0.9243, 0.8072], ["Zn", "1a", 0.512, 0.5241, 0.6027], ["Zn", "1a", 1.0029, 0.596, 0.8029], ["Ga", "1a", 0.0052, 0.1915, 0.6002], ["Ga", "1a", 0.5057, 0.7268, 0.2027], ["S", "1a", 0.1007, 0.1283, 0.4016], ["S", "1a", 0.1356, 0.5154, 0.6051], ["S", "1a", 0.1349, 0.3567, 1.0011], ["S", "1a", 0.1393, 0.9303, 0.784], ["S", "1a", 0.1457, 0.7206, 0.2161], ["S", "1a", 0.6025, 0.9985, 0.0085], ["S", "1a", 0.6338, 0.6, 0.7976], ["S", "1a", 0.6369, 0.7737, 0.4], ["S", "1a", 0.6377, 0.4181, 0.1877], ["S", "1a", 0.6456, 0.1926, 0.6179]], "relaxed_in": "r²SCAN", "starting_structure": "a calculated one from the Materials Project", "slab": {"atoms": 60, "thickness_A": 18.9, "surface_cell": {"a": 6.34, "b": 10.2, "gamma": 90.0}}}, "values": {"mean_surface_energy_J_per_m2": null, "ionisation_energy_eV": null, "electron_affinity_eV": null}, "ground_state": {"method": "r²SCAN", "program": "dft", "energy_above_hull_meV_per_atom": 13, "magnetic_order": "none"}, "notes_on_the_results": {"notes": ["As cut, the slab has an electric field inside, from a polar cut or from charge that passes between its sides, and it wasn't relaxed. Another termination of this face needn't have one. Such a field tilts a slab's levels, and makes its energy depend on its thickness. So its figures are unreliable, and none is given as a value."], "on_the_method": {"known_error": "None applies, since it gives no value."}}, "run_times": {"this_property": ["The learned potential PET-OMat, first guess at the structure, which DFT may not use (20 atoms): 10 s on 4 vCPUs (AMD EPYC).", "The learned potential PET-OMat, screening and relaxations of candidate slabs, 6 runs (at most 128 atoms): from 86 s (1 face) to 9.2 min (19 faces) on 16 vCPUs, summing to 21 min.", "r²SCAN single point, 27 runs: from 15 s (20 atoms, 64 k-points) to 13 min (100 atoms, 36 k-points, cell with vacuum) on 16 vCPUs (AMD EPYC), summing to 81 min.", "r²SCAN single point, 4 runs (20 atoms): from 20 s (32 k-points) to 39 s (48 k-points) on 4 vCPUs, summing to 1.8 min.", "r²SCAN relaxation in a fixed cell, 2 runs (3 k-points, cell with vacuum, 5 steps): 58 s (80 atoms) and 99 s (120 atoms) on 16 vCPUs (AMD EPYC).", "r²SCAN single point with band energies (120 atoms, 8 k-points, bands at 11 k-points, cell with vacuum): 6.6 min on 16 vCPUs (AMD EPYC).", "r²SCAN single point with band energies, 2 runs (20 atoms, 24 k-points, bands at 1 k-point): 31 s each on 4 vCPUs (AMD EPYC).", "HSE06 single point (20 atoms, 24 k-points): 31 s on 16 vCPUs (AMD EPYC).", "HSE06 single point (80 atoms, 2 k-points, cell with vacuum): 26 min on 16 vCPUs (AMD EPYC).", "Together these used 37 vCPU-hours.", "These runs were for 11 cuts of its faces together."]}}